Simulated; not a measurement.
{"formula": "Sr2AuZn", "space_group": "P2_1/m", "property": "Mössbauer parameters", "of": {"nucleus": "197Au"}, "method": {"name": "r²SCAN", "program": "dft", "known_error": "Those of linear gold(I) were 11 to 38% too small, and those of square-planar gold(III) up to 1.9 mm/s off, most of all where the measured one is near zero."}, "notes": ["Spin–orbit coupling is left out, which can move the gradients at and beside Au. In our tests it moved some heavy elements' by next to nothing, and Bi's in Bi₂Se₃ by over half.", "Where the asymmetry is near 1, the signs and Vzz's axis say little.", "The line was fitted to shifts from −1.47 to +2.45 mm/s, so one outside that range may be further off."], "structure": {"cell": {"a": 6.261, "b": 4.566, "c": 8.974, "beta": 109.03}, "sites": [["Sr", "2e", 0.2075, 0.25, 0.4269], ["Sr", "2e", 0.7193, 0.25, 0.9309], ["Au", "2e", 0.1626, 0.25, 0.7809], ["Zn", "2e", 0.656, 0.25, 0.2794]], "relaxed_in": "r²SCAN", "starting_structure": "a calculated one from the Alexandria database"}, "values": {"sites": {"Au": {"isomer_shift_mm_per_s": null, "quadrupole_splitting_mm_per_s": 1.74, "Vzz_1e21_V_per_m2": 14.3, "asymmetry": 0.98}}}, "ground_state": {"method": "r²SCAN", "program": "dft", "energy_above_hull_meV_per_atom": 5, "magnetic_order": "none"}, "notes_on_the_results": {"notes": ["The parameters are for atoms at rest. Velocities are for the γ ray of 77.3 keV. The splitting has the sign of eQVzz, for the ground level's tabulated quadrupole moment Q of +547 mb (Stone, IAEA, INDC(NDS)-0833, 2021).", "At Au the isomer shift comes out as +6.14 mm/s.", "At Au, a coarser mesh of k-points changes the quadrupole splitting by 0.08 mm/s.", "At Au the asymmetry is so near 1 that the quadrupole splitting and Vzz have no sign.", "By Löwdin's projections in the DFT code, Au's d orbitals hold 9.71 electrons, and dxy + dx²−y² − (dxz + dyz)/2 − dz² is 0.00, with z along the axis of Vzz. These counts move charge from anions to cations, so they compare only between sites with like neighbours, and to about 0.03 electron. A positive imbalance makes Vzz more positive, but uneven p orbitals, which aren't counted, often outweigh it.", "The isomer shift is against a source in Pt, from the density at the nucleus by a straight line that is fitted to the measured shifts of 12 sites. It misses those by nearly a fifth of their range, so the shift isn't given as a value."]}, "run_times": {"this_property": ["r²SCAN single point with electric field gradients (8 atoms, 1,584 k-points): 49 s on 16 vCPUs (Intel Xeon).", "r²SCAN single point with electric field gradients on a coarser k-mesh as a check (8 atoms, 756 k-points): 51 s on 4 vCPUs (Intel Xeon).", "r²SCAN single point (8 atoms, 378 k-points): 16 s on 16 vCPUs (AMD EPYC).", "Together these used 21 vCPU-minutes."]}}